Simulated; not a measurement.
{"formula": "Al2TeSe2", "space_group": "I4_1md", "property": "point defect", "of": {"defect": "N on Te's site"}, "method": {"name": "r²SCAN+rVV10 supercell at one k-point, searched from several starting structures in PBEsol, corrected for its size, and set against HSE06's band edges", "program": "VASP 6.6.1, with our DFT code for the band edges and the permittivity, and pydefect 0.10.1 for the correction", "known_error": "Twenty-four acceptors' levels were 0.26 eV from measured ones on average, and mostly too deep; formation energies were 0.5 eV off for Schottky and Frenkel pairs, nearly all in halides, and a like calculation of neutral oxygen vacancies was 0.8 eV off."}, "notes": ["Charges from +1 to −1 were calculated, in a supercell of 50 atoms whose images lie 10.7 Å apart. There, at one mean-value k-point, away from Γ, VASP relaxed nine defect structures with PBEsol, and then, with r²SCAN+rVV10, the best at each charge that the defect held. A relaxation stops, often at its first step in the second functional, once it is predicted to gain under 4 meV more in the first or 8 meV in the second, and that gain is counted. One that runs out of steps may have up to 50 meV left. The size correction (after Kumagai and Oba) uses a static permittivity of 6.8 to 8.1 by axis.", "N₂ is taken as no richer than at 1000 K and 1 bar, and all else is at 0 K.", "The remaining notes are on the crystal's structure and ground state.", "The gap in r²SCAN+rVV10 is typically 20 to 30% too narrow, by our tests.", "With spin–orbit coupling a gap in r²SCAN+rVV10 is usually too narrow, so it needn't be nearer the real one than the gap without."], "caution": "Some of these results are doubtful; see the notes after them.", "values": {"host_band_gap_eV": 3.29, "stable_charges": [0, -1], "transition_levels": [{"charges": "0/-1", "above_valence_band_eV": 1.05, "below_conduction_band_eV": 2.23}], "formation_energy_with_fermi_level_at_valence_band_top_eV": {"+1": 4.85, "0": 3.85, "-1": 4.9}, "formation_energy_with_fermi_level_in_mid_gap_eV": 3.26, "growth_for_these_energies": {"favours_the_defect": "most", "chemical_potentials_from_elements_at_0_K_eV": {"N": -1.93, "Te": 0.0}, "in_equilibrium_with": ["elemental Te", "solid Al₂Se₃ (structure by analogy)", "solid AlN from the Materials Project"]}, "unpaired_electrons": {"0": 1, "-1": 0}, "capture_of_a_carrier": {"charge_before": 0, "captures": "electron", "zero_phonon_line_eV": 2.23, "relaxation_energy_eV": 0.49, "mean_phonon_energy_meV": 52, "huang_rhys_factor": 9.4, "classical_barrier_to_nonradiative_capture_eV": 1.56, "emission_peak_if_radiative_eV": 1.74, "emission_width_at_300_K_eV": 0.43}}, "structure": {"cell": {"a": 7.27, "c": 10.669}, "sites": [["Al", "8b", 0, 0.2213, 0], ["Te", "4a", 0, 0, 0.6017], ["Se", "8b", 0, 0.25, 0.2249]], "relaxed_in": "r²SCAN+rVV10", "starting_structure": "a calculated one, made by putting other elements into a structure from the Materials Project or the Crystallography Open Database and relaxing it with the learned potential PET-OMat"}, "ground_state": {"method": "r²SCAN+rVV10", "program": "our DFT code", "energy_above_hull_meV_per_atom": 0, "magnetic_order": "none"}, "notes_on_the_results": {"notes": ["Aligned by the mean electrostatic potential, HSE06's valence-band top lies 0.30 eV below r²SCAN+rVV10's, and its conduction-band bottom 0.10 eV above r²SCAN+rVV10's, whose gap is 2.88 eV with the supercell's settings. These values leave out spin–orbit coupling, which narrows the ground state's gap by 0.12 eV. Unless it is said below, a deep level stays put while those edges move, so its depth changes by that edge's shift.", "At a charge of −1, it has 2 Al at 1.74 Å, where Te had 2 Al at 2.57 Å, and lies 1.2 Å off the site. At a charge of 0, with one unpaired electron and 78% of the atoms' spin on one N, it has 2 Al at 1.80 Å, where Te had 2 Al at 2.57 Å, and lies 1.3 Å off the site.", "At a charge of 0 the defect can capture an electron from the conduction-band bottom, which frees 2.23 eV. The atoms then move, by 1.9 amu^½ Å in mass-weighted distance, and give 0.49 eV to phonons, so the emission peaks at 1.74 eV. Of that relaxation, 0.10 eV is the correction for the cell's size, mostly for the ions' polarisation beyond it. The motion and its forces are only those within the cell. By the forces that set off that motion, the phonons' mean energy is 52 meV, and so the Huang–Rhys factor is 9.4. That makes the band 0.38 eV wide at half its height in the cold, and 0.43 eV at 300 K. The two states' parabolas cross 1.6 eV up, which is the classical barrier to capture without light. Any error in HSE06's gap passes into these energies. Stiff modes rule the phonons' mean energy, so the Huang–Rhys factor is a lower bound. In our tests in GaN, this method's emission peaks were 0.15 to 0.9 eV too low.", "At a charge of +1, where it isn't stable, the last carriers may be the band's own, which only so small a cell holds near the defect. Only the nearest neighbours are listed, so longer bonds may be left out. HSE06 often makes so wide a gap too narrow, by a few tenths of an eV or, in the widest, by over 2 eV, so levels may lie further from one edge or both than is given, and one just inside the true gap may be missed. The edges' error also passes into the formation energies of charged states, and of those with a shallow or localised carrier."]}, "run_times": {"this_property": ["Our DFT code, r²SCAN single point, 2 runs (10 atoms): 10 s (75 k-points) and 13 s (5×5×5 k-mesh) on 4 vCPUs (AMD EPYC).", "Our DFT code, r²SCAN single point with band energies, 2 runs (10 atoms, 75 k-points): 21 s (bands at 43 k-points) and 21 s (bands at 28 k-points) on 4 vCPUs (AMD EPYC).", "Our DFT code, HSE06 single point with band energies (10 atoms, 75 k-points, bands at 2 k-points): 1.7 min on 16 vCPUs (Intel Xeon).", "Our DFT code, r²SCAN single point with band energies (10 atoms, 75 k-points, bands at 4 k-points): 13 s on 4 vCPUs (Intel Xeon).", "Our DFT code, r²SCAN DFPT Γ-point phonons, permittivity and Born charges with their ground state (10 atoms, 75 k-points, further k-points of its own for the field's response): 65 s on 16 vCPUs (Intel Xeon).", "pydefect, finite-size charge corrections, 10 runs: 1 to 2 s each on 4 vCPUs (AMD EPYC), summing to 17 s.", "Its runs, timed or not, include those on the perfect crystal, and any on an element, but not those behind its hull of competing phases."]}}